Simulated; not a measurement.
{"formula": "La2Rh4Sb3", "space_group": "Cmce", "property": "optical response and colour of a metal", "method": {"name": "r²SCAN", "program": "dft", "known_error": "In our tests on 21 metals, its reflectance near 633 nm missed the measured one by 4 percentage points in the median, but by 19 to 28 in copper, TiN and AuAl₂, and in an earlier test by 38 in VN."}, "notes": ["The spectrum is that of independent particles, without local fields or spin–orbit coupling. The free electrons' damping isn't calculated, but taken as 0.1 eV. The transitions between bands are smeared by 0.1 eV, and their lifetimes, which would smooth peaks and dips, are left out.", "A reflectance is a flat surface's at normal incidence, and the colour is that of its mirror reflection in daylight. They and ε are means over polarisations. The film is free-standing and has that mean ε, and the sunlight is AM1.5G. The sphere is far smaller than the wavelength, and a value for a range is a mean over photon energy.", "r²SCAN misplaces the f levels of La, so the transitions from or to them are unreliable.", "The lowest plasmon is taken as the first energy at which ε₁ rises through zero with an ε₂ under 2, or under 5 if that zero is sharp. The strongest peak of energy loss can lie far higher. Over 8 eV ε₁ often grazes zero, so the plasmon can be many eV wide, and another zero could have counted. Its energy hasn't been tested against measurement."], "structure": {"cell": {"a": 6.232, "b": 16.166, "c": 7.373}, "sites": [["La", "8f", 0, 0.1028, 0.4219], ["Rh", "8e", 0.25, 0.4266, 0.25], ["Rh", "8f", 0, 0.1723, 0.0147], ["Sb", "4a", 0, 0, 0], ["Sb", "8e", 0.25, 0.2611, 0.25]], "relaxed_in": "r²SCAN", "starting_structure": "a calculated one from the Alexandria database"}, "values": {"unscreened_plasma_energy_of_free_electrons_eV": 2.48, "least_unscreened_plasma_energy_over_polarisations_eV": 2.06, "polarisation_of_plasmon_and_onset": "along a", "lowest_plasmon_eV": 14.29, "interband_onset_eV": null, "reflectance_percent": {"450 nm": 44, "550 nm": 47, "633 nm": 50, "650 nm": 50}, "permittivity_at_633_nm": {"ε1": 2.6, "ε2": 18}, "interband_ε2": {"0.5 eV": 56, "0.75 eV": 37, "1 eV": 29, "1.25 eV": 28, "1.5 eV": 22, "2 eV": 18, "3 eV": 14, "5 eV": 11}, "colour_CIELAB": {"L*": 74, "a*": 2, "b*": 4, "C*": 4}, "sunlight_absorbed_by_an_opaque_piece_percent": 48, "daylight_through_a_10_nm_film_percent": 29, "width_of_hyperbolic_range_eV": 0.0, "absorption_of_a_small_sphere_in_water_um2_per_um3": {"400 to 700 nm": 14, "700 to 1350 nm": 5.6}, "mean_interband_ε2_from_800_to_2500_nm": 32}, "ground_state": {"method": "r²SCAN", "program": "dft", "energy_above_hull_meV_per_atom": 44, "magnetic_order": "none"}, "notes_on_the_results": {"notes": ["The free electrons' plasma energy is 2.48 eV (2.9 along a, 2.1 along b and 2.5 along c). The plasmon is given for light polarised along a, where the crystal conducts best. That polarisation's ε₁ first rises through zero at 0.68 eV, but with an ε₂ of 36 that is too damped to count as a plasmon. The lowest zero that is sharp, or has little loss, is the plasmon at 14.29 eV.", "For light polarised along a, the ε₂ of the transitions between bands is already over 1 at 0.3 eV, the lowest energy that is looked at, so no onset is given. A clear window, in which it stays under 1 just above the plasmon, is looked for only where the plasmon lies under 5 eV.", "The absorption of a small sphere of it in water has no strong, clear peak between 0.5 and 5 eV, but rises to 45 μm² per μm³ by 5 eV. The sphere's plasmon needs ε₁ near −3.5 and a small ε₂.", "From 0.46 eV to 0.86 eV, ε₁ is negative for one polarisation and positive for another, and that is the widest of several such stretches. But to count as hyperbolic it has to be larger in size than ε₂ in both, and no such range is 0.05 eV wide. Within that stretch it comes nearest at 0.68 eV, where ε is −0.28 + 36i along a, −8.9 + 46i along b and 7.2 + 44i along c."]}, "run_times": {"this_property": ["r²SCAN single point with independent-particle optics (18 atoms, 160 k-points, 80-point k-mesh for the optics, 331 bands, k·p interpolation between the k-points): 99 s on 16 vCPUs (Intel Xeon)."]}}